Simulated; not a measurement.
{"formula": "Mg7FeSi4O16", "space_group": "P-1", "property": "effective masses", "method": {"name": "r²SCAN+U without spin–orbit coupling or phonons, as the bare bands' conductivity masses, averaged over each edge's carriers at 300 K", "program": "The DFT code and BoltzTraP2 26.3.1"}, "notes": ["A carrier's mass is the harmonic mean over directions.", "The distance to the next band is the least at one k-point, among the states within 0.1 eV of the edge.", "A density-of-states mass is that of one band with both spins which would hold as many carriers.", "The moments are held in their order, which a real crystal may have lost at 300 K. Another order, even of nearly the same energy, can halve or double a heavy mass.", "Values are capped at 50 mₑ. A heavier mass is only rough, and the interpolation's noise can make it far too light.", "These masses can depend strongly on the U, and with the same U two codes differed by a quarter in one of our tests. Real carriers in such a crystal may hop as small polarons, which are left out.", "Coordinates of k are in the reciprocal axes of the conventional cell.", "The remaining notes are on the crystal's structure and ground state.", "In our tests on oxides, the gap in r²SCAN with a U missed measured ones by 0.5 eV on average, and was about as often too wide as too narrow.", "r²SCAN+U can choose the wrong magnetic order, or give one to a crystal that really has none."], "caution": "Some of these results are doubtful; see the notes after them.", "values": {"electron_mass_mₑ": 17, "electron_masses_by_direction_mₑ": {"at 4° from the normal to the ac plane": 9.3, "at 4° from a": 16, "along c": "over 50"}, "electron_density_of_states_mass_mₑ": 5.9, "effective_density_of_conduction_states_at_300_K_per_cm3": 3.6e+20, "conduction_bottom_at": "Γ", "distance_to_the_next_conduction_band_of_its_spin_eV": 0.25, "distance_to_the_conduction_bottom_of_the_other_spin_eV": 0.25, "hole_mass_mₑ": "over 50", "hole_masses_by_direction_mₑ": {"along a": 31, "along b": "over 50", "along c": "over 50"}, "hole_density_of_states_mass_mₑ": 13, "effective_density_of_valence_states_at_300_K_per_cm3": 1.1e+21, "valence_top_at": "zone-boundary point k = (0, 0.5, 0)", "distance_to_the_next_valence_band_of_its_spin_eV": 1.89, "distance_to_the_valence_top_of_the_other_spin_eV": 0.84}, "structure": {"cell": {"a": 4.771, "b": 5.98, "c": 10.219, "alpha": 89.87, "beta": 89.87, "gamma": 89.7}, "sites": [["Mg", "1a", 0, 0, 0], ["Mg", "1c", 0, 0.5, 0], ["Mg", "1f", 0.5, 0, 0.5], ["Mg", "2i", 0.0095, 0.7494, 0.2757], ["Mg", "2i", 0.493, 0.7506, 0.7784], ["Fe", "1h", 0.5, 0.5, 0.5], ["Si", "2i", 0.0721, 0.2463, 0.4035], ["Si", "2i", 0.4261, 0.2499, 0.9064], ["O", "2i", 0.2107, 0.2469, 0.5519], ["O", "2i", 0.2146, 0.4621, 0.3315], ["O", "2i", 0.2255, 0.029, 0.3367], ["O", "2i", 0.2348, 0.7502, 0.0909], ["O", "2i", 0.2676, 0.7542, 0.5954], ["O", "2i", 0.277, 0.0338, 0.8372], ["O", "2i", 0.2773, 0.249, 0.0531], ["O", "2i", 0.2779, 0.4679, 0.8376]], "relaxed_in": "r²SCAN+U (U = 2.5 eV on Fe)", "starting_structure": "a calculated one from the Materials Project"}, "ground_state": {"method": "r²SCAN+U", "program": "dft", "energy_above_hull_meV_per_atom": 1, "magnetic_order": "ferromagnetic", "kind_of_order_is_decided_in_this_method": false}, "notes_on_the_results": {"notes": ["Electrons, whose edge lies at Γ: 9.35 mₑ at 4° from the normal to the ac plane, 15.5 at 4° from a and 750 along c, with a harmonic mean of 17.4. Their density-of-states mass, that of one band with both spins which would hold as many carriers as all their valleys do, is 5.94 mₑ. At the edge's own wavevector, the next band of its spin lies 0.32 eV higher. Among the states within 0.1 eV of the edge, that vertical distance falls to about 0.25 eV. The other spin's edge lies about 0.25 eV higher.", "Holes, whose edge lies at the zone-boundary point k = (0, 0.5, 0): 30.8 mₑ along a, 56 along b and 26000 along c, with a harmonic mean of 60. Their density-of-states mass, that of one band with both spins which would hold as many carriers as all their valleys do, is 12.6 mₑ. At the edge's own wavevector, the next band of its spin lies 2.22 eV lower. Among the states within 0.1 eV of the edge, that vertical distance falls to about 1.89 eV. The other spin's edge lies about 0.84 eV lower.", "The remaining notes are on the crystal's structure and ground state.", "The magnetic order is undecided, since the lowest states are too close to rank with confidence.", "The gap depends on the order: in r²SCAN+U and on the same k-points, another state, with opposed spins and no net moment, has a gap that is 0.10 eV wider."], "on_the_method": {"known_error": "We have no test on magnets or on bands as narrow as its electrons' and holes', whose masses depend strongly on the functional and the U, and whose real carriers often hop as small polarons."}}, "run_times": {"this_property": ["r²SCAN+U single point with band energies, 5 runs (28 atoms, 128 k-points, spin-polarised): from 49 s (bands at 53 k-points) to 91 s (bands at 320 k-points) on 16 vCPUs (AMD EPYC), summing to 5.3 min.", "BoltzTraP2, band interpolation and Boltzmann transport (28 atoms, 5 bands, 243 irreducible k-points): 6 s on 4 vCPUs (AMD EPYC).", "Together these used 86 vCPU-minutes."]}}